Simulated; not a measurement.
{"formula": "Ca3AsN", "space_group": "Pnma", "property": "point defect", "of": {"defect": "Eu on Ca's site", "site": ["Ca", "4c", 0.0062, 0.25, 0.0396]}, "method": {"name": "HSE06 supercell at one k-point, with the atoms held where r²SCAN left them after a search in PBEsol, and corrected for its size", "program": "VASP 6.6.1, with our DFT code for the band gap and the permittivities, and pydefect 0.10.1 for the correction", "known_error": "Levels of a 4f shell weren't checked against measurement, but in r²SCAN Eu's lay 1.1 and 2.9 eV nearer the valence band, in two crystals, than an empirical model of spectra puts them."}, "notes": ["VASP then ran HSE06 on four of the defect's structures and on the perfect cell, with the atoms held. Those are the states that were stable in r²SCAN or might become so, with any other spin that lay lowest in PBEsol but that neither of the two could hold, and the hybrid hasn't tested any other charge. The valence-band top is the perfect cell's highest level, moved by r²SCAN's step from its k-point to the true top, and the gap of 1.7 eV is HSE06's by our DFT code.", "Where Eu has a partly filled d or f shell, its levels are less sure, since its structures and spins come from semilocal functionals, and a hybrid too can misplace such a shell. Spin–orbit coupling is left out, though it is strong in the f shell of Eu.", "Each charge's spin was set by Hund's rule. Only the nearest neighbours are listed, so longer bonds may be left out.", "The remaining notes are on the crystal's structure and ground state.", "The gap in r²SCAN is typically 20 to 30% too narrow, by our tests."], "values": {"host_band_gap_eV": 1.7, "stable_charges": [1, 0], "further_charges_may_be_stable": true, "transition_levels": [{"charges": "+1/0", "above_valence_band_eV": 0.75, "below_conduction_band_eV": 0.96}]}, "structure": {"cell": {"a": 6.699, "b": 9.502, "c": 6.701}, "sites": [["Ca", "4c", 0.0062, 0.25, 0.0396], ["Ca", "8d", 0.2186, 0.0204, 0.7186], ["As", "4c", 0.4834, 0.25, -0.0019], ["N", "4a", 0, 0, 0]], "relaxed_in": "r²SCAN", "starting_structure": "a measured one from the Crystallography Open Database"}, "ground_state": {"method": "r²SCAN", "program": "our DFT code", "energy_above_hull_meV_per_atom": 0, "magnetic_order": "none"}, "notes_on_the_results": {"notes": ["Charges from +3 to −1 were calculated, in a supercell of 60 atoms whose images lie 9.5 Å apart. There, at one mean-value k-point, away from Γ, VASP relaxed 19 defect structures with PBEsol, and then, with r²SCAN, the best at each charge that the defect held. A relaxation stops, often at its first step in the second functional, once it is predicted to gain under 4 meV more in the first or 8 meV in the second, and that gain is counted. One that runs out of steps may have up to 50 meV left. The size correction (after Kumagai and Oba) uses a static permittivity of 23 to 26 by axis. Of two sites it is on the one that is lowest at a charge of +1, by 0.00 eV in PBEsol. Its other charges were started only there, and on another site its levels may differ.", "As the Fermi level rises through the gap, the defect's charge goes from +1 to 0. (+1/0) lies 0.75 eV above the valence-band top and 0.96 eV below the conduction-band bottom. No negative state was found to be stable in the gap (though the crossing (0/−1) lies only 0.23 eV inside the conduction band).", "Counting from the valence-band top, the study from r²SCAN's energies, in the same gap, has (+1/0) at 0.82 eV.", "At a charge of +1, with six unpaired electrons and 96% of the atoms' spin on one Eu, it has 2 N at 2.32 Å and 2 As at 3.12 to 3.17 Å, where Ca had 2 N at 2.39 Å and 2 As at 3.10 to 3.21 Å. At a charge of 0, with seven unpaired electrons and 98% of the atoms' spin on one Eu, it has 2 N at 2.44 Å and 2 As at 3.07 to 3.19 Å, where Ca had 2 N at 2.39 Å and 2 As at 3.10 to 3.21 Å.", "At a charge of +3 the run of a structure that isn't among the stable ones in r²SCAN didn't finish soundly, and is left out."]}, "run_times": {"this_property": ["Our DFT code, r²SCAN single point (20 atoms, 24 k-points): 12 s on 4 vCPUs (Intel Xeon).", "Our DFT code, HSE06 single point (20 atoms, 32 k-points): 69 s on 32 vCPUs (Intel Xeon).", "Our DFT code, r²SCAN single point with band energies (20 atoms, 54 k-points, bands at 4 k-points): 23 s on 4 vCPUs (Intel Xeon).", "Our DFT code, r²SCAN DFPT Γ-point phonons, permittivity and Born charges with their ground state (20 atoms, 72 k-points, further k-points of its own for the field's response): 3.4 min on 16 vCPUs (AMD EPYC).", "pydefect, finite-size charge corrections, 24 runs: 2 to 3 s each on 4 vCPUs, summing to 55 s.", "Its runs, timed or not, include those on the perfect crystal, and the semilocal search for the defect's structures."]}}